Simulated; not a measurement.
{"formula": "Y2Ni3Zn", "space_group": "Fmmm", "property": "magnetic ground state among collinear orders", "method": {"name": "r²SCAN", "program": "dft", "known_error": "On metals of V to Ni other than oxides and halides in our tests, it told rightly whether a magnet has a net moment or is an antiferromagnet in 82 of 96, made strong magnets' net moments 14% too large on average, and gave moments to 13 of 22 that have no magnetic order. Its competing phases and elements may have used any of our builds. Put on one zero, their energies agreed within 0.13 meV per atom in nine of ten, but about one magnetic run in fifty ended in another state."}, "notes": ["The moments are spins alone, and a site's is that within a sphere whose radius is about 0.4 of its atom's shortest bond.", "A label such as Ni1 counts that element's sites, in the structure's order.", "Moments that are too large can reverse the polarisation's sign, as they do in iron.", "In our tests r²SCAN made most magnetic metals' net moments too large, a few by over half. A weak moment can be several times too large, and even a large one may not be real."], "caution": "Some of these results are doubtful; see the notes after them.", "structure": {"cell": {"a": 7.443, "b": 8.135, "c": 14.041}, "sites": [["Y", "8f", 0.25, 0.25, 0.25], ["Y", "8g", 0.2485, 0, 0], ["Ni", "8i", 0, 0, 0.1643], ["Ni", "16m", 0, 0.2461, 0.0822], ["Zn", "8i", 0, 0, 0.3335]], "relaxed_in": "r²SCAN", "starting_structure": "a calculated one from the Alexandria database"}, "values": {"magnetic_order": "ferromagnetic", "kind_of_order_is_decided_in_this_method": false, "net_moment_μB_per_formula_unit": 0.46, "magnetisation_T": 0.05, "site_moments_μB": {"Ni1": 0.18, "Ni2": 0.19}, "spin_polarisation_at_fermi_level_percent": -12, "list_of_orders": [{"order": "spins opposed in all of the Ni2–Ni2 pairs at 3.72 Å and none of the Ni1–Ni2 pairs at 4.12 Å", "energy_meV_per_magnetic_atom": -0.4}, {"order": "parallel spins", "energy_meV_per_magnetic_atom": 0}, {"order": "spins opposed in half of the Ni2–Ni2 pairs at 3.72 Å and half of the Ni1–Ni2 pairs at 4.12 Å", "energy_meV_per_magnetic_atom": 1.9}]}, "ground_state": {"method": "r²SCAN", "program": "dft", "energy_above_hull_meV_per_atom": 77}, "notes_on_the_results": {"notes": ["By their coarse meshes of k-points, the list's energies can be several meV off.", "The polarisation is averaged over about 0.1 eV, and is negative since it favours the minority spin.", "The magnetic order is undecided, since the lowest states are too close to rank with confidence. One of them has opposed spins and no net moment, and the values are for another. DFT often gives a metal weak moments that the real one lacks, so this one's may not be real.", "No state is clearly lower than this one, of those found from 28 collinear starts. The list's distances and energies, per Ni, are from rougher runs with fewer k-points, on the structure relaxed from parallel spins. With the two compared states relaxed and with the full k-points, the best other state lies 0.1 meV per Ni lower. That is so slight that parallel spins are shown by convention. The list leaves out further states, from +2.1 up."]}}